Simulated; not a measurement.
{"material": "amorphous Al₀.₇Ti₀.₃O₁.₆₅ on monolayer WS₂", "family": "amorphous insulators on monolayer channels", "design": {"channel": "WS2", "host": "Al", "guest": "Ti", "share": 0.3, "nitrogen": 0}, "what": "one periodic stack of amorphous Al₀.₇Ti₀.₃O₁.₆₅ and monolayer WS₂, with two interfaces", "formula": "Al34Ti15W12H8O85S24", "method": "A stack is periodic, with one perfect trigonal prismatic sheet of 12 formula units between the two faces of a film of the insulator. The film was melted and quenched alone by the learned potential PET-MAD, with every mass set to 25 u, and four hydrogens on each face, which extra anions balance (two H₂O in an oxide). Restraints kept it within 21 Å, the anions apart, and each hydrogen on an anion near its face. That potential, with D3's dispersion, laid the sheet on the film and set the stack's height. Then r²SCAN+rVV10 relaxed its atoms for up to about eight steps at Γ, and r²SCAN at one other k-point lined up the sheet and the film's middle by the potentials at their atoms. The insulator's edges are medians over 6 cells of the glass alone, which PET-MAD quenched and r²SCAN relaxed. They are from PBE0 with 1/ε∞ of exact exchange, in one snapshot of PET-MAD's zero-point and 300 K vibrations. The sheet is cut from the 2H crystal, as r²SCAN+rVV10 relaxes that. Its edges are the free sheet's in HSE06, each moved as spin–orbit coupling moves r²SCAN's. The code is our DFT code, but for the crystal, the spin–orbit shifts and the glass's ε∞, which are VASP's.", "check_against_measurements": {"summary": "This method failed its check, against 20 barriers for holes by photoemission on MoS₂ and WS₂ of one or more layers. A change of insulator was 1.31 eV off (root mean square), where 0.5 was allowed and predicting no change gives 1.28. The values were 1.0 eV off, and the worst, one each of TiO₂ and ZnO, 2.5 eV. Three changes of channel on silica were 0.95 eV off, against 0.57. Six conduction edges by internal photoemission were from 0.4 eV too low to 1.4 eV too high. These figures are from before hydrogen was tethered to the anions in the melt. The channel's gap, which the barrier for electrons subtracts, is unchecked, as are the density, the permittivity and the bonds.", "properties": {}}, "caveats": ["The barriers rest on the dipoles of the film's faces, which the potential and the assumed amount of hydrogen set, and the standard errors leave that out. The potential feels no long-range field, and nothing keeps a film unpolarised. So a stack's barriers are for the film's middle, between faces whose own can differ by 2 eV. An insulator that is grown on a sheet may meet it quite differently, and its screening of the sheet's gap isn't included.", "A stack has a gap if r²SCAN gives it over 0.3 eV at its one k-point. The others are averaged in, and the mean is unsound if they are the majority.", "By our own rule, a cell is partly crystallised if its cations' strongest Bragg peak is over half a perfect crystal's. Glassy ones have 0.15 to 0.4 of it, and some lie between.", "The hybrid's gaps of these glasses can miss those of real films by about 2 eV either way. Silica's is 9.9 eV against a measured 8.9 (Afanas'ev and Stesmans, 2000).", "The quick quench leaves defects in some films, such as molecules of water, or silicon with under four anions."], "against_photoemission": "This very pair wasn't compared. In the check's Al₂O₃ on monolayer WS₂, the barrier for holes is 0.32 eV above one group's measured value. This design may miss by another amount.", "this_stack": {"electron_barrier_ev": 0.357, "hole_barrier_ev": 3.609, "r2scan_gap_at_one_k_point_ev": 1.461}, "mean_of_all_stacks": {"electron_barrier_ev": 0.918, "hole_barrier_ev": 3.051, "percent_with_a_gap": 100.0}, "partly_crystallised": false, "strongest_bragg_peak_of_the_cations": 0.308, "closest_pair_across_without_hydrogen": {"atoms": "S–O", "angstrom": 2.87}, "hydrogens_on_no_anion": 0, "oxygens_with_two_or_more_hydrogens": 1, "quench_ps": 13.8, "structure_from_learned_potential": {"lattice_angstrom": [[10.97, 0.0, 0.0], [-5.485, 9.5, 0.0], [0.0, 0.0, 25.501]], "sites_fractional": [["W", 0.2, 0.6906, 0.062], ["S", 0.8661, 0.3575, 0.0005], ["S", 0.866, 0.3577, 0.1231], ["W", 0.3658, 0.0235, 0.062], ["S", 0.0336, 0.6903, 0.0009], ["S", 0.0325, 0.6906, 0.1231], ["W", 0.1996, 0.1905, 0.0619], ["S", 0.8674, 0.8581, 0.0], ["S", 0.8655, 0.8567, 0.1226], ["W", 0.3659, 0.5238, 0.0613], ["S", 0.0334, 0.1909, 0.0007], ["S", 0.0332, 0.1911, 0.1232], ["W", 0.5333, 0.8589, 0.0612], ["S", 0.1993, 0.5241, 0.0003], ["S", 0.2003, 0.524, 0.1229], ["W", 0.532, 0.357, 0.0618], ["S", 0.1993, 0.0236, 0.0006], ["S", 0.1987, 0.0235, 0.1231], ["W", 0.7007, 0.6915, 0.0606], ["S", 0.3657, 0.3569, 0.0004], ["S", 0.3657, 0.3584, 0.123], ["W", 0.8666, 0.0243, 0.0619], ["S", 0.5327, 0.6911, 0.9998], ["S", 0.5354, 0.693, 0.1208], ["W", 0.6996, 0.1913, 0.062], ["S", 0.3658, 0.8573, 0.0003], ["S", 0.3673, 0.8574, 0.1231], ["W", 0.8663, 0.5238, 0.0617], ["S", 0.5327, 0.1902, 0.0007], ["S", 0.5324, 0.1908, 0.1232], ["W", 0.0328, 0.8569, 0.0617], ["S", 0.6997, 0.5231, 0.0002], ["S", 0.699, 0.5254, 0.1226], ["W", 0.0327, 0.3575, 0.0617], ["S", 0.7015, 0.0264, 0.001], ["S", 0.6992, 0.0243, 0.1229], ["O", 0.8652, 0.9065, 0.4326], ["O", 0.6896, 0.7653, 0.6412], ["O", 0.5773, 0.5074, 0.7182], ["O", 0.5726, 0.9199, 0.8954], ["O", 0.8184, 0.7902, 0.7362], ["O", 0.0869, 0.0892, 0.3621], ["O", 0.5046, 0.7036, 0.3214], ["Al", 0.9504, 0.2844, 0.7114], ["Al", 0.3847, 0.5139, 0.4205], ["O", 0.1494, 0.1024, 0.2513], ["Al", 0.9095, 0.0468, 0.3872], ["O", 0.7697, 0.2298, 0.714], ["Al", 0.0888, 0.9487, 0.6066], ["Ti", 0.4731, 0.9283, 0.473], ["Al", 0.7782, 0.2342, 0.4366], ["Ti", 0.2854, 0.2089, 0.3925], ["O", 0.4992, 0.0951, 0.6283], ["O", 0.2485, 0.601, 0.5668], ["O", 0.7299, 0.3094, 0.3845], ["O", 0.279, 0.4951, 0.8141], ["Al", 0.1938, 0.3535, 0.4989], ["O", 0.0713, 0.0264, 0.7852], ["Al", 0.9924, 0.4803, 0.5134], ["O", 0.0799, 0.4606, 0.4574], ["O", 0.2654, 0.2766, 0.7329], ["O", 0.9999, 0.3938, 0.3451], ["Al", 0.5566, 0.7224, 0.2555], ["O", 0.3485, 0.7999, 0.4247], ["Al", 0.7544, 0.7763, 0.7977], ["O", 0.9358, 0.5731, 0.292], ["O", 0.3464, 0.9642, 0.5104], ["O", 0.7504, 0.0596, 0.6159], ["Al", 0.2596, 0.2517, 0.6018], ["Al", 0.7188, 0.2035, 0.7816], ["O", 0.2725, 0.0874, 0.5904], ["Ti", 0.1058, 0.0891, 0.7231], ["O", 0.4324, 0.4015, 0.3859], ["O", 0.5525, 0.6002, 0.5687], ["O", 0.0954, 0.6718, 0.4912], ["Ti", 0.1043, 0.7366, 0.3191], ["O", 0.917, 0.1994, 0.4183], ["O", 0.2306, 0.9502, 0.3222], ["O", 0.1649, 0.5899, 0.6592], ["O", 0.2602, 0.2583, 0.5321], ["O", 0.7918, 0.0114, 0.336], ["O", 0.4197, 0.597, 0.219], ["Ti", 0.9378, 0.1564, 0.5895], ["Al", 0.9546, 0.107, 0.8029], ["O", 0.5517, 0.6726, 0.4232], ["O", 0.7104, 0.3167, 0.6241], ["Al", 0.5352, 0.2616, 0.6029], ["O", 0.8118, 0.9485, 0.827], ["Ti", 0.4415, 0.658, 0.5452], ["O", 0.061, 0.3334, 0.547], ["O", 0.3175, 0.853, 0.6771], ["O", 0.636, 0.904, 0.2444], ["O", 0.0705, 0.4371, 0.7481], ["O", 0.7778, 0.2267, 0.2798], ["O", 0.5787, 0.7545, 0.8045], ["Ti", 0.6699, 0.031, 0.294], ["O", 0.752, 0.5237, 0.5523], ["O", 0.3372, 0.7455, 0.7623], ["Ti", 0.8404, 0.3782, 0.3206], ["Al", 0.1758, 0.6435, 0.4323], ["Al", 0.6246, 0.8799, 0.6401], ["Ti", 0.7998, 0.638, 0.3029], ["Ti", 0.3359, 0.0254, 0.6697], ["Ti", 0.7154, 0.6916, 0.4327], ["Ti", 0.2714, 0.7445, 0.6156], ["O", 0.684, 0.4453, 0.3175], ["O", 0.3728, 0.5627, 0.7181], ["Al", 0.278, 0.334, 0.8024], ["Al", 0.222, 0.5872, 0.7221], ["O", 0.1383, 0.9725, 0.6761], ["O", 0.5276, 0.8229, 0.5083], ["Ti", 0.3879, 0.7471, 0.3498], ["Al", 0.8311, 0.4909, 0.6074], ["O", 0.9186, 0.8447, 0.5791], ["O", 0.5063, 0.0827, 0.2624], ["O", 0.6803, 0.3347, 0.7948], ["Al", 0.4127, 0.6408, 0.7832], ["O", 0.9817, 0.303, 0.6433], ["O", 0.5892, 0.0204, 0.7924], ["O", 0.1955, 0.3136, 0.4285], ["O", 0.9781, 0.8153, 0.297], ["Al", 0.1655, 0.8356, 0.5203], ["O", 0.4609, 0.7923, 0.6064], ["Al", 0.3895, 0.4224, 0.6865], ["Al", 0.0689, 0.3946, 0.8201], ["O", 0.0845, 0.6848, 0.3844], ["Al", 0.4549, 0.9269, 0.7393], ["Al", 0.3233, 0.1306, 0.5185], ["O", 0.6871, 0.6646, 0.2489], ["O", 0.8134, 0.3602, 0.4895], ["Al", 0.1233, 0.4511, 0.6087], ["O", 0.3156, 0.1484, 0.4491], ["O", 0.26, 0.4003, 0.6318], ["O", 0.412, 0.068, 0.7323], ["O", 0.0673, 0.1143, 0.6167], ["O", 0.2643, 0.56, 0.3886], ["O", 0.5016, 0.9523, 0.3416], ["Al", 0.0776, 0.3673, 0.3997], ["O", 0.259, 0.7228, 0.3006], ["Al", 0.7252, 0.6688, 0.6889], ["O", 0.5891, 0.9611, 0.6923], ["Al", 0.4157, 0.0485, 0.3218], ["O", 0.1066, 0.9551, 0.5066], ["O", 0.9014, 0.0619, 0.5268], ["O", 0.8801, 0.2286, 0.808], ["Ti", 0.6104, 0.4488, 0.7887], ["Al", 0.6741, 0.4039, 0.501], ["Al", 0.5915, 0.3706, 0.3779], ["O", 0.4424, 0.1968, 0.3575], ["O", 0.6582, 0.4785, 0.4411], ["O", 0.8046, 0.6129, 0.6423], ["O", 0.983, 0.5012, 0.5818], ["Al", 0.0991, 0.9959, 0.3051], ["O", 0.1079, 0.2507, 0.8305], ["O", 0.0584, 0.5018, 0.8654], ["Al", 0.7436, 0.6806, 0.58], ["O", 0.9275, 0.6631, 0.891], ["O", 0.7645, 0.7331, 0.5046], ["O", 0.5171, 0.2633, 0.533], ["O", 0.1588, 0.8181, 0.5898], ["O", 0.4424, 0.365, 0.8194], ["Al", 0.6366, 0.9236, 0.8346], ["Ti", 0.92, 0.9161, 0.5056], ["O", 0.624, 0.0829, 0.4533], ["O", 0.7741, 0.687, 0.3652], ["O", 0.7233, 0.6139, 0.8221], ["O", 0.9643, 0.1356, 0.7296], ["Al", 0.6715, 0.1433, 0.6564], ["O", 0.3471, 0.52, 0.4892], ["O", 0.427, 0.3113, 0.6397], ["H", 0.5398, 0.1667, 0.2419], ["H", 0.3349, 0.6008, 0.2149], ["H", 0.6717, 0.6103, 0.217], ["H", 0.1263, 0.1749, 0.2461], ["H", 0.9826, 0.5192, 0.8731], ["H", 0.596, 0.8778, 0.9237], ["H", 0.8536, 0.6421, 0.865], ["H", 0.0143, 0.7303, 0.8745]]}, "structure_after_r2scan": {"lattice_angstrom": [[10.97, 0.0, 0.0], [-5.485, 9.5, 0.0], [0.0, 0.0, 25.501]], "sites_fractional": [["W", 0.2411, 0.7302, 0.0666], ["S", 0.9071, 0.3973, 0.0047], ["S", 0.9083, 0.3971, 0.1282], ["W", 0.4076, 0.063, 0.0669], ["S", 0.0747, 0.7302, 0.0052], ["S", 0.0747, 0.7303, 0.1284], ["W", 0.2414, 0.23, 0.0667], ["S", 0.9086, 0.8973, 0.0048], ["S", 0.908, 0.897, 0.1282], ["W", 0.4069, 0.5629, 0.0665], ["S", 0.0745, 0.2297, 0.0049], ["S", 0.0744, 0.2305, 0.128], ["W", 0.575, 0.898, 0.0666], ["S", 0.2409, 0.5637, 0.0046], ["S", 0.2395, 0.5624, 0.1273], ["W", 0.5734, 0.3966, 0.067], ["S", 0.2415, 0.0634, 0.0052], ["S", 0.2412, 0.0633, 0.1283], ["W", 0.7423, 0.7309, 0.0661], ["S", 0.4076, 0.3964, 0.005], ["S", 0.4069, 0.397, 0.1283], ["W", 0.9077, 0.0634, 0.0666], ["S", 0.5746, 0.7304, 0.0051], ["S", 0.5755, 0.7306, 0.127], ["W", 0.7415, 0.2307, 0.0667], ["S", 0.4074, 0.8971, 0.0053], ["S", 0.4079, 0.8962, 0.1285], ["W", 0.908, 0.5636, 0.0666], ["S", 0.574, 0.2301, 0.0054], ["S", 0.5744, 0.23, 0.1285], ["W", 0.0747, 0.8969, 0.0667], ["S", 0.7402, 0.5624, 0.0054], ["S", 0.741, 0.564, 0.1282], ["W", 0.0737, 0.3968, 0.066], ["S", 0.7419, 0.0647, 0.0051], ["S", 0.7416, 0.0643, 0.1282], ["O", 0.8532, 0.8973, 0.4313], ["O", 0.6814, 0.7565, 0.6393], ["O", 0.5685, 0.4973, 0.7166], ["O", 0.57, 0.9096, 0.896], ["O", 0.8095, 0.7804, 0.7342], ["O", 0.0733, 0.0789, 0.3616], ["O", 0.498, 0.702, 0.3194], ["Al", 0.9407, 0.2728, 0.7097], ["Al", 0.3741, 0.5073, 0.4187], ["O", 0.15, 0.1022, 0.2531], ["Al", 0.8972, 0.0382, 0.3863], ["O", 0.7597, 0.2174, 0.7129], ["Al", 0.0802, 0.9395, 0.6047], ["Ti", 0.4629, 0.9186, 0.4717], ["Al", 0.7653, 0.2253, 0.4337], ["Ti", 0.2735, 0.201, 0.3904], ["O", 0.4886, 0.0841, 0.6279], ["O", 0.2376, 0.5901, 0.5644], ["O", 0.7128, 0.2975, 0.3821], ["O", 0.2696, 0.4844, 0.8125], ["Al", 0.1848, 0.3435, 0.4977], ["O", 0.0634, 0.0141, 0.7832], ["Al", 0.9768, 0.4795, 0.5094], ["O", 0.0705, 0.454, 0.4571], ["O", 0.2567, 0.2664, 0.7313], ["O", 0.9859, 0.3896, 0.346], ["Al", 0.5485, 0.7216, 0.2527], ["O", 0.3379, 0.7915, 0.4234], ["Al", 0.7464, 0.7647, 0.7961], ["O", 0.9235, 0.5663, 0.2893], ["O", 0.337, 0.956, 0.5085], ["O", 0.7383, 0.0489, 0.6145], ["Al", 0.2499, 0.242, 0.6002], ["Al", 0.7106, 0.1918, 0.781], ["O", 0.2643, 0.0782, 0.5885], ["Ti", 0.097, 0.0789, 0.7215], ["O", 0.4196, 0.3943, 0.3837], ["O", 0.542, 0.5881, 0.5678], ["O", 0.082, 0.6663, 0.488], ["Ti", 0.0927, 0.7276, 0.3166], ["O", 0.9055, 0.1911, 0.4177], ["O", 0.2185, 0.9411, 0.3212], ["O", 0.1551, 0.5775, 0.6567], ["O", 0.2533, 0.2504, 0.5305], ["O", 0.7773, 0.0048, 0.3362], ["O", 0.404, 0.598, 0.2194], ["Ti", 0.9272, 0.1452, 0.5876], ["Al", 0.9458, 0.0955, 0.8014], ["O", 0.5403, 0.6668, 0.4214], ["O", 0.6991, 0.306, 0.6225], ["Al", 0.523, 0.2492, 0.6017], ["O", 0.8048, 0.9365, 0.8255], ["Ti", 0.4313, 0.6464, 0.5439], ["O", 0.054, 0.3174, 0.5469], ["O", 0.3035, 0.8385, 0.6752], ["O", 0.6277, 0.9039, 0.2428], ["O", 0.0624, 0.4252, 0.7459], ["O", 0.7687, 0.2226, 0.2781], ["O", 0.5702, 0.7433, 0.8032], ["Ti", 0.6585, 0.027, 0.293], ["O", 0.7449, 0.5156, 0.5496], ["O", 0.3278, 0.7343, 0.7608], ["Ti", 0.8272, 0.3722, 0.3191], ["Al", 0.1649, 0.6356, 0.4295], ["Al", 0.6147, 0.8698, 0.6389], ["Ti", 0.7889, 0.6318, 0.3005], ["Ti", 0.325, 0.0111, 0.6693], ["Ti", 0.7033, 0.6834, 0.4307], ["Ti", 0.2615, 0.7331, 0.6134], ["O", 0.6736, 0.4394, 0.3161], ["O", 0.3641, 0.5527, 0.7165], ["Al", 0.2703, 0.3237, 0.8009], ["Al", 0.213, 0.5771, 0.72], ["O", 0.1293, 0.9621, 0.6743], ["O", 0.5163, 0.8131, 0.5078], ["Ti", 0.3793, 0.7424, 0.3479], ["Al", 0.8204, 0.4797, 0.6053], ["O", 0.9101, 0.8337, 0.577], ["O", 0.4958, 0.077, 0.2613], ["O", 0.671, 0.3226, 0.7924], ["Al", 0.4038, 0.6298, 0.7819], ["O", 0.9704, 0.2917, 0.6415], ["O", 0.5824, 0.0087, 0.7924], ["O", 0.1836, 0.3048, 0.4272], ["O", 0.9675, 0.8079, 0.2953], ["Al", 0.1555, 0.8289, 0.5181], ["O", 0.4503, 0.7793, 0.6056], ["Al", 0.38, 0.4123, 0.6849], ["Al", 0.0613, 0.3827, 0.8181], ["O", 0.0729, 0.6778, 0.3822], ["Al", 0.448, 0.9154, 0.7401], ["Al", 0.3138, 0.1227, 0.5165], ["O", 0.6813, 0.6673, 0.2471], ["O", 0.8009, 0.3535, 0.4857], ["Al", 0.1122, 0.4386, 0.6063], ["O", 0.307, 0.142, 0.4471], ["O", 0.2499, 0.3903, 0.6301], ["O", 0.4009, 0.0522, 0.7319], ["O", 0.0581, 0.1039, 0.6148], ["O", 0.2533, 0.5524, 0.387], ["O", 0.4892, 0.947, 0.3405], ["Al", 0.0654, 0.3591, 0.3991], ["O", 0.2484, 0.714, 0.2989], ["Al", 0.7156, 0.6589, 0.6871], ["O", 0.5775, 0.9491, 0.6913], ["Al", 0.4029, 0.0418, 0.3198], ["O", 0.0977, 0.9494, 0.5051], ["O", 0.8862, 0.0488, 0.5254], ["O", 0.8723, 0.2174, 0.8066], ["Ti", 0.6031, 0.4386, 0.7867], ["Al", 0.6612, 0.3952, 0.4988], ["Al", 0.5782, 0.3637, 0.3756], ["O", 0.4293, 0.191, 0.3551], ["O", 0.6439, 0.4702, 0.4392], ["O", 0.7935, 0.6014, 0.6403], ["O", 0.9713, 0.4886, 0.5783], ["Al", 0.088, 0.9879, 0.3042], ["O", 0.1002, 0.2389, 0.8281], ["O", 0.047, 0.4904, 0.8621], ["Al", 0.7345, 0.6705, 0.5784], ["O", 0.8985, 0.6229, 0.9002], ["O", 0.7521, 0.7243, 0.5033], ["O", 0.5079, 0.2538, 0.5317], ["O", 0.1489, 0.8083, 0.5875], ["O", 0.4352, 0.3562, 0.8172], ["Al", 0.6301, 0.9113, 0.835], ["Ti", 0.9086, 0.9057, 0.504], ["O", 0.6133, 0.0732, 0.452], ["O", 0.7622, 0.6794, 0.3634], ["O", 0.7168, 0.6028, 0.82], ["O", 0.9553, 0.1245, 0.7281], ["Al", 0.6615, 0.133, 0.6552], ["O", 0.3382, 0.5103, 0.4877], ["O", 0.4167, 0.301, 0.6383], ["H", 0.5242, 0.1544, 0.2375], ["H", 0.3131, 0.5762, 0.2322], ["H", 0.6902, 0.6388, 0.2118], ["H", 0.1143, 0.1583, 0.2384], ["H", 0.9619, 0.4797, 0.8771], ["H", 0.5773, 0.8568, 0.9246], ["H", 0.8344, 0.6128, 0.8718], ["H", 0.9917, 0.6794, 0.8857]]}, "definitions": "The barrier for holes is the channel's valence edge less the insulator's, and that for electrons is the insulator's conduction edge less the channel's. By our own rule, the glass's valence edge passes over one filled level for every 20 anions, which in oxides usually puts it 0.2 to 0.7 eV under the highest, and with nitrogen can put it further. Its conduction edge passes over up to as many empty levels that are spread over fewer than ten atoms.", "run_times": ["r²SCAN and HSE06 on the channel in our DFT code, 2 runs (3 to 12 atoms): 22 to 28 s each on 16 vCPUs (AMD EPYC, Intel Xeon).", "melt, quench and vibrations of the glass with PET-MAD, 6 runs (114 atoms): 2,612 to 3,048 s each on 4 vCPUs (AMD EPYC).", "r²SCAN relaxation of the glass in our DFT code, 6 runs (114 atoms): 104 to 600 s each on 16 vCPUs (AMD EPYC, Intel Xeon).", "levels of the glass in our DFT code, once with HSE06 and twice with dielectric-dependent PBE0, 6 runs (114 atoms): 201 to 953 s each on 16 vCPUs (AMD EPYC).", "melt and quench of the film with PET-MAD, 16 runs (142 atoms): 2,264 to 2,552 s each on 4 vCPUs (AMD EPYC).", "relaxation of the sheet on the film with PET-MAD and D3, 16 runs (178 atoms): 269 to 775 s each on 4 vCPUs (AMD EPYC, Intel Xeon).", "r²SCAN+rVV10 relaxation of the stack in our DFT code, 16 runs (178 atoms): 60 to 148 s each on 16 vCPUs (AMD EPYC, Intel Xeon)."]}